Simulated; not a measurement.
{"step": "SiI3N(CH3)2* → N(CH3)2* + SiI3*", "face": "Mo₅Si₃(110)", "about": "Part of a network of reactions for the thermal atomic layer deposition of Mo5Si3 on itself. The slab was cut from the crystal at rev-vdW-DF2's lattice (a = 9.661, c = 4.905 Å), and is 6.8 Å thick, with its lowest 39% of atoms held and Si outermost. In rev-vdW-DF2 it had the lowest surface energy of 18 endings of 3 low-index faces that aren't polar, each in its smallest cell, at chemical potentials midway between those of the film's equilibria with its two neighbouring solids. In rev-vdW-DF2's tests of this slab with Cl, CO and an adatom, a finer k-mesh than the energies' moved an energy of adsorption by up to 0.01 eV (0.7%), a wider cell (where the site was the same) by 0.010 eV (0.5%), and more held layers by 0.11 eV (5.8%), where the percentages are of those energies' mean size.", "method": "Plane-wave PAW DFT in our DFT code. rev-vdW-DF2 made the structures and vibrations, from starts that learned potentials proposed, and r²SCAN+rVV10, optB88-vdW and RPBE are single points on those structures. optB88-vdW is close kin to rev-vdW-DF2, so their agreement shows little, and RPBE has no dispersion, so it binds large fragments too weakly. A star marks what is adsorbed. Each fragment is alone in its cell on a clean face, where a film that grows is crowded and rough. Energies are electronic, with no zero-point energy unless they say so. The slab is Mo30Si24, with its lowest 21 atoms held, in a cell of 1.01 nm² by 27.5 Å, with a dipole correction. Its k-mesh is 2×2 shifted for structures and 3×3 for energies, which are extrapolated from a Gaussian smearing of 0.2 eV. Each energy had a search for lower electronic states. rev-vdW-DF2's also tested for a magnet, and the other methods have spin only where it found one. Wavenumbers are with the slab held still, so by the reduced mass the stretch of a bond to one of its atoms is too low, by up to about half where that atom is much the lighter. Reactants and products are each at their lowest found, and apart, from runs that aren't among those timed here. For a metal complex that any cycle doses, a whole silane, H2, O2, O3 and N2O, that is only among the forms in which it lands from the gas. Free molecules and solids were relaxed in rev-vdW-DF2 too, in cells and meshes of their own, and each method has one cutoff for them and the slab. Atoms count as bonded within 1.22 times the sum of their covalent radii plus 0.1 Å, and hollows of different stacking aren't told apart.", "search": "The learned potential PET-MAD began 36 scans and 80 guesses with the bonds half made, and refined the lowest. Another learned potential climbed from 32 copies of the lowest tops. DFT tried 3 of the lowest paths, and a lower one may exist. Moves between sites and conformers are taken to be faster than the step. One calculator jumped between all these structures, which is the likely cause of any warning on its trajectory's energy.", "known_errors": ["Against 15 barriers of small molecules on Ru, Rh, Ir and NiAl, derived from measurements (three are those of functionals that match molecular beams, one of them RPBE), the mean absolute error was 0.41 eV (46% of the mean size) in rev-vdW-DF2, 0.50 (55%) in r²SCAN+rVV10, 0.35 (39%) in optB88-vdW and 0.16 (18%) in RPBE. On average rev-vdW-DF2 put the 7 from the gas 0.56 eV (77%) too low, the 5 splittings on the surface 0.29 eV (31%) too low and the 3 recombinations 0.28 eV (22%) too high. In rev-vdW-DF2, 29 differences between them of over 0.2 eV (0.87 on average) were 58% off, and 86% had the right sign. So rev-vdW-DF2 missed our pass mark (0.2 eV and 25%, with differences under 50% off and 85% right in sign). RPBE met it. Trends between faces are barely tested. No measured case had a halogen, a precursor or a large ligand, or was on Mo or a silicide.", "A random 162 steps were searched again on PET-MAD alone, about three times as hard and from another seed. In rev-vdW-DF2 its top was over 0.1 eV lower (about 14% of a typical barrier) in 24, and that much higher in 11. Only 10 of the lower ones were converged saddles that lead to the products, and those were at most 0.5 eV lower.", "As a test of the program alone, VASP made r²SCAN+rVV10 single points on the same structures for 1099 steps of smaller fragments without spin. Its barriers differed from our DFT code's by a mean 0.004 eV (0.6% of their mean size), and by at most 0.03."], "outcome": "On the lowest proposed path DFT couldn't converge this step's saddle, so the barrier is only an estimate, which may be too high or too low. The top is no stationary point: DFT relaxed it with its reacting coordinates held where PET-MAD's path was highest, and with springs on any other bond within the adsorbate that was about to part. ", "reaction_energy_eV": {"rev-vdW-DF2": -1.74, "r²SCAN+rVV10": -1.51, "optB88-vdW": -1.59, "RPBE": -0.67, "range": "1.07 eV, 78% of their mean size (0.23 eV without RPBE)", "signs": "agree"}, "in_rev-vdW-DF2": {"apart": {"SiI3N(CH3)2*": "I to 2 Mo", "N(CH3)2*": "N to 2 Mo", "SiI3*": "I to 2 Mo (×2); Si to 1 Si"}, "at_the_top": {"bonds_to_the_slab_Å": {"I13–Mo(s)": [2.82, 2.89]}, "own_bonds_Å": {"C1–N5": 1.46, "N5–C6": 1.46, "N5–Si10": 1.73, "Si10–I11": 2.45, "Si10–I12": 2.5, "Si10–I13": 2.67}, "bader_charge_e": -0.04, "bader_charges_e": {"C1": 0.33, "N5": -1.46, "C6": 0.33, "Si10": 1.79, "I11": -0.42, "I12": -0.43, "I13": -0.27}, "work_function_eV": {"clean": 4.92, "with_it": 4.15}, "d_band_centre_of_the_bonded_atoms_when_clean_eV": -0.32, "largest_move_of_a_slab_atom_Å": 0.13, "wavenumbers_cm-1": "12 17 22 30 40 59 68 88 89 103 108 122 149 193 209 237 261 344 376 426 642 944 1047 1073 1115 1142 1248 1393 1415 1418 1428 1439 1457 2889 2895 2943 2950 2999 3031"}}, "notes": ["SiI3N(CH3)2* is taken as it lands from the gas, with no full bond from its Si to the slab. A form with one may be much lower, and may be the one in which it lands on another face.", "In RPBE the reactant lies above the free molecule at this structure, so that method's rates here mean little."], "run_times": ["a search for a fragment's poses with the learned potential PET-MAD (67 atoms): 645 s on 16 vCPUs (Intel Xeon).", "a search for a step's saddles with the learned potential PET-MAD (67 atoms): 3,683 s on 16 vCPUs (AMD EPYC).", "rev-vdW-DF2 search for a saddle and its ends in our DFT code, with the learned potential PET-MAD choosing the steps (67 atoms): 4,764 s on 16 vCPUs (AMD EPYC).", "rev-vdW-DF2 relaxation of a slab in our DFT code (54 atoms): 20 s on 16 vCPUs (AMD EPYC).", "rev-vdW-DF2 single point on a slab in our DFT code, with a search for lower electronic states, 3 runs (54 to 67 atoms): 19 to 332 s each on 16 vCPUs (AMD EPYC, Intel Xeon).", "r²SCAN+rVV10 single point on a slab in our DFT code, with a search for lower electronic states, 2 runs (54 to 67 atoms): 106 to 204 s each on 16 vCPUs (Intel Xeon).", "optB88-vdW single point on a slab in our DFT code, with a search for lower electronic states, 2 runs (54 to 67 atoms): 34 to 41 s each on 16 vCPUs (AMD EPYC).", "RPBE single point on a slab in our DFT code, with a search for lower electronic states, 2 runs (54 to 67 atoms): 35 to 48 s each on 16 vCPUs (AMD EPYC, Intel Xeon).", "searches for saddles and their ends with a learned potential, and not DFT (67 atoms): 41 s on one shared H100.", "rev-vdW-DF2 force constants of an adsorbate by finite differences in our DFT code, 3 runs (67 atoms): 428 to 621 s each on 16 vCPUs (Intel Xeon)."]}